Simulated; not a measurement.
{"material": "amorphous SiO₂/largely crystalline HfO₂ with an oxide layer of 50% Dy and 50% In, at 3.6×10¹⁴ cations/cm²", "family": "thinner and thicker dipole layers between amorphous silica and largely crystalline hafnia", "design": {"dopant": "Dy", "codopant": "In", "share": 50, "cations": 4}, "added_cations_1e14_per_cm2": {"Dy": 1.81, "In": 1.81}, "method": "Learned potentials made this structure. NEP89 quenched the two films, and PET-MAD relaxed them, and then, with every mass set to 25 u, melted the middle of the stack at 5000 K, held it at 3200 K for 4.5 ps, cooled it to 1400 K in 9 ps and then to 100 K, and relaxed it. r²SCAN in our DFT code at 500 eV (PAW, Γ point, dipole correction) then relaxed it for up to 12 steps, towards 0.12 eV/Å. Atoms tagged 0 stayed where the potentials put them, and those tagged 2 moved as one body. The undoped stacks' and crystalline oxides' values were calculated beforehand in our DFT code, with the same PAW files. A threshold shift is the vacuum step of a blank, which is the same stack with a layer of HfO₂, less this stack's. The learned potential is poor for open 4f shells, so it melted Y in place of Dy, and only the DFT relaxation tells the two apart. There Dy is trivalent, with its 4f electrons held in the core, so their levels are left out of the gap. The blank's layer has as many cations as this one. What HSE06 adds to the blank is taken from a blank with eight. No cell was tested for whether bonds still join the silica to the hafnia.", "check_against_measurements": "At this dose the method failed its check. With La, Al and Y, mean shifts from the blank were 0.165 V off, where predicting no shift gives 0.166, though the three came out in the measured order. From the stack with no layer, which wasn't the check's zero, they were 0.05 V off. The measured values were interpolated or scaled from other doses, and the other elements and quantities are unchecked at this one. Measured with Dy alone, in other stacks: about −0.25 V from a 1 nm cap, of which an unknown share reached the interface (Van Elshocht et al., Journal of Vacuum Science and Technology B 27, 209, 2009). No measured shift was compared for In.", "limits": "There is no silicon channel, gate metal or fixed charge, and the layer was put at the interface by hand. The potentials have no explicit long-range electrostatics. PET-MAD's energies favour large dipoles more than r²SCAN's do, so it probably exaggerates differences between layers. The slab's free faces can set its gap. The melt's height is fixed by an assumed volume for each oxide, which the added thickness mostly repeats.", "note": "This is one small glass. Its step scatters from glass to glass by 0.6 to 1.2 V, depending on the layer, so only the mean of many is a prediction. A state's shares are as our DFT code divides it among the atoms, and another division would give other shares.", "caution": "Some of these results are doubtful; see the notes after them.", "zero_of_the_shifts": "The blank only adds HfO₂ to HfO₂, which should shift nothing, yet its vacuum step lies 0.21 ± 0.05 V from that of the stack with no layer, for an unknown cause. So the zero of these shifts is unsure by about that much, and those from the blank were mostly more negative than the measured ones. This layer's mean shift is negative from the blank and positive from the stack with no layer, so the calculation doesn't show which way it moves a threshold.", "threshold_shift_of_all_cells_V": {"mean": -0.118, "standard_error": 0.064, "cells": 128, "mean_from_the_stack_with_no_layer": 0.095}, "r2SCAN": {"vacuum_step_hafnia_less_silica_eV": -2.565, "slab_gap_eV": 3.41, "highest_filled_state_shares": {"O": 0.95, "Si": 0.03, "Hf": 0.01, "In": 0.0, "Dy": 0.01}, "lowest_empty_state_shares": {"O": 0.46, "Si": 0.0, "Hf": 0.48, "In": 0.05, "Dy": 0.0}, "threshold_shift_V": 0.319, "largest_force_left_eV_per_angstrom": 0.104, "dopants": {"Dy": {"effective_coordination_number": 5.08, "oxygen_bond_angstrom": 2.26, "share_of_its_oxygens_on_Si": 0.58, "share_of_its_oxygens_on_Hf": 0.67}, "In": {"effective_coordination_number": 4.85, "oxygen_bond_angstrom": 2.112, "share_of_its_oxygens_on_Si": 0.5, "share_of_its_oxygens_on_Hf": 0.9}}, "Si_O_Si_bridges": 40, "oxygens_on_one_Si": 16, "O_O_bonds": 0}, "structure_from_the_learned_potentials": {"cell_angstrom": [10.5, 10.5, 28.0], "elements": "O O O O Si Si O Si Si Si Si O O Si O O O O Si O O O Si O O O Si Si O Si Si Si Si O O O O Si O O O Si O Si O O O O Si O O O O O O Si Si O Si O O O O O Si O O O O Si O O Hf O O O O O O O O O O O O O O Hf O Hf O Hf O O Hf O O O O O Hf Hf O Hf O O O O O Hf O Hf Hf Hf O Hf O Hf O Hf O O O O O O Hf Hf Hf O Hf O O O Hf Hf Hf O O O O Hf Hf O In O O Dy O In O Dy O O", "tags": "1110011010111111010010010010010001010111011110111000001101001110101001011121111211222112221122121211212122222221122212121212111222121121211211121111111111", "positions_angstrom": [[1.933, 2.084, 8.995], [2.703, 7.508, 16.731], [0.141, 6.078, 12.655], [1.158, 9.436, 7.383], [10.282, 9.322, 8.189], [6.819, 6.131, 12.42], [2.568, 10.082, 13.425], [3.871, 9.848, 6.697], [1.459, 3.392, 12.465], [7.702, 5.45, 6.649], [3.048, 0.766, 9.203], [4.553, 7.157, 11.037], [2.042, 3.771, 11.018], [1.416, 7.056, 12.835], [7.146, 0.382, 12.501], [10.385, 3.44, 12.439], [6.388, 6.367, 6.45], [8.957, 8.362, 11.424], [8.786, 3.986, 9.042], [4.925, 8.612, 6.527], [10.43, 4.12, 9.319], [4.45, 1.598, 9.019], [5.206, 7.167, 7.21], [1.19, 8.242, 11.748], [5.641, 7.363, 8.775], [8.546, 9.056, 5.609], [4.22, 6.706, 12.559], [4.771, 2.083, 7.506], [7.656, 3.997, 5.914], [1.483, 3.679, 9.481], [1.164, 9.407, 5.771], [3.706, 4.853, 8.105], [9.131, 0.048, 6.012], [4.814, 4.979, 9.324], [3.899, 6.18, 7.17], [8.145, 3.466, 10.421], [9.299, 10.493, 7.642], [9.461, 5.957, 13.734], [6.266, 2.505, 13.544], [8.091, 5.26, 13.067], [9.624, 7.906, 7.729], [10.384, 9.1, 11.323], [5.359, 5.57, 12.918], [5.728, 2.963, 15.076], [4.507, 1.091, 12.16], [0.422, 7.996, 5.363], [2.691, 0.172, 10.675], [6.833, 5.964, 10.805], [5.472, 6.326, 9.981], [3.931, 3.467, 7.274], [6.352, 2.299, 7.373], [4.395, 0.877, 6.462], [0.125, 0.099, 5.306], [2.744, 9.601, 5.513], [1.592, 7.544, 14.394], [2.971, 0.593, 12.215], [9.46, 7.758, 6.093], [10.11, 10.171, 12.602], [7.792, 2.586, 6.72], [8.871, 6.288, 5.873], [4.244, 7.84, 13.696], [4.27, 0.767, 17.343], [6.849, 7.679, 12.858], [8.246, 1.367, 5.73], [5.765, 0.943, 13.152], [8.867, 2.793, 7.931], [2.923, 4.481, 16.43], [2.251, 5.004, 8.804], [7.91, 5.144, 8.254], [2.702, 3.391, 15.205], [3.472, 9.816, 8.285], [0.066, 9.562, 9.772], [9.918, 3.058, 15.903], [9.132, 7.508, 14.152], [1.404, 9.528, 22.691], [9.997, 5.132, 15.025], [0.512, 4.032, 17.366], [5.503, 3.416, 18.291], [5.031, 5.97, 18.059], [6.647, 6.03, 22.694], [0.516, 10.245, 18.652], [3.029, 2.422, 18.945], [1.719, 7.778, 20.875], [9.462, 9.533, 22.642], [9.458, 6.037, 22.649], [8.457, 4.024, 16.962], [2.803, 6.076, 19.047], [5.499, 0.78, 22.263], [4.249, 4.287, 20.682], [8.091, 6.033, 21.172], [2.996, 9.454, 18.933], [3.974, 7.713, 18.199], [4.249, 0.78, 20.676], [6.975, 4.282, 20.879], [3.192, 8.743, 15.067], [6.974, 0.781, 20.878], [10.367, 8.088, 16.87], [4.205, 6.04, 22.64], [7.97, 5.721, 19.001], [2.148, 4.059, 13.815], [5.503, 4.282, 22.266], [5.263, 1.528, 18.79], [6.973, 7.782, 20.881], [3.69, 4.387, 18.369], [1.722, 0.78, 20.874], [9.501, 0.781, 20.688], [9.461, 2.531, 22.643], [6.648, 9.532, 22.694], [1.72, 4.284, 20.869], [2.837, 9.529, 21.158], [4.206, 9.532, 22.631], [8.989, 0.743, 18.542], [10.386, 8.291, 18.848], [0.256, 0.78, 22.269], [9.5, 4.284, 20.689], [5.499, 7.781, 22.267], [1.934, 10.213, 15.988], [0.257, 4.28, 22.27], [0.117, 6.27, 18.611], [0.254, 7.778, 22.273], [8.611, 9.257, 18.977], [1.403, 6.026, 22.693], [6.854, 0.456, 18.124], [1.404, 2.533, 22.686], [4.796, 8.818, 16.602], [7.732, 9.684, 15.206], [6.758, 5.16, 17.305], [2.84, 6.031, 21.161], [8.089, 9.532, 21.17], [4.206, 2.532, 22.63], [9.544, 4.512, 18.656], [6.648, 2.531, 22.69], [6.059, 4.431, 15.545], [2.703, 6.181, 12.438], [8.091, 2.531, 21.169], [6.095, 10.404, 16.201], [2.838, 2.533, 21.156], [6.436, 1.865, 16.004], [7.069, 6.865, 16.532], [9.502, 7.778, 20.688], [8.489, 2.583, 19.156], [2.205, 0.483, 17.781], [8.127, 9.139, 13.059], [4.248, 7.78, 20.678], [8.545, 8.027, 16.086], [9.838, 1.365, 16.949], [1.914, 1.789, 12.66], [8.43, 2.731, 12.381], [9.544, 1.861, 14.322], [0.777, 0.638, 14.256], [5.221, 0.045, 14.386], [1.053, 6.101, 16.501], [4.121, 2.681, 14.959], [1.534, 2.32, 15.617]]}, "structure_after_r2SCAN": {"cell_angstrom": [10.5, 10.5, 28.0], "elements": "O O O O Si Si O Si Si Si Si O O Si O O O O Si O O O Si O O O Si Si O Si Si Si Si O O O O Si O O O Si O Si O O O O Si O O O O O O Si Si O Si O O O O O Si O O O O Si O O Hf O O O O O O O O O O O O O O Hf O Hf O Hf O O Hf O O O O O Hf Hf O Hf O O O O O Hf O Hf Hf Hf O Hf O Hf O Hf O O O O O O Hf Hf Hf O Hf O O O Hf Hf Hf O O O O Hf Hf O In O O Dy O In O Dy O O", "tags": "1110011010111111010010010010010001010111011110111000001101001110101001011121111211222112221122121211212122222221122212121212111222121121211211121111111111", "positions_angstrom": [[1.925, 2.078, 8.897], [2.441, 7.386, 16.614], [-0.008, 5.875, 12.528], [1.158, 9.436, 7.383], [10.282, 9.322, 8.189], [6.69, 5.991, 12.396], [2.437, 9.904, 13.291], [3.871, 9.848, 6.697], [1.305, 3.225, 12.359], [7.702, 5.45, 6.649], [3.03, 0.769, 9.151], [4.474, 7.078, 11.012], [1.994, 3.64, 10.976], [1.268, 6.858, 12.707], [7.013, 0.242, 12.377], [10.239, 3.225, 12.266], [6.388, 6.367, 6.45], [8.797, 8.244, 11.33], [8.786, 3.986, 9.042], [4.925, 8.612, 6.527], [10.422, 4.12, 9.309], [4.45, 1.598, 9.019], [5.206, 7.167, 7.21], [1.03, 8.058, 11.648], [5.641, 7.363, 8.775], [8.546, 9.056, 5.609], [4.087, 6.541, 12.49], [4.771, 2.083, 7.506], [7.656, 3.997, 5.914], [1.472, 3.653, 9.424], [1.164, 9.407, 5.771], [3.706, 4.853, 8.105], [9.131, 0.048, 6.012], [4.818, 4.951, 9.305], [3.899, 6.18, 7.17], [8.078, 3.454, 10.377], [9.299, 10.493, 7.642], [9.331, 5.801, 13.631], [6.09, 2.346, 13.441], [7.946, 5.093, 13.034], [9.624, 7.906, 7.729], [10.242, 8.954, 11.268], [5.225, 5.395, 12.817], [5.485, 2.793, 14.943], [4.365, 0.959, 12.039], [0.422, 7.996, 5.363], [2.549, 0.132, 10.566], [6.786, 5.927, 10.787], [5.444, 6.306, 9.955], [3.931, 3.467, 7.274], [6.352, 2.299, 7.373], [4.395, 0.877, 6.462], [0.125, 0.099, 5.306], [2.744, 9.601, 5.513], [1.409, 7.345, 14.265], [2.832, 0.455, 12.12], [9.46, 7.758, 6.093], [9.966, 9.994, 12.568], [7.792, 2.586, 6.72], [8.871, 6.288, 5.873], [4.081, 7.622, 13.675], [3.911, 0.622, 17.157], [6.702, 7.529, 12.882], [8.246, 1.367, 5.73], [5.623, 0.792, 13.015], [8.867, 2.793, 7.931], [2.686, 4.349, 16.302], [2.251, 5.004, 8.804], [7.91, 5.144, 8.254], [2.482, 3.242, 15.102], [3.472, 9.816, 8.285], [-0.019, 9.537, 9.78], [9.718, 2.949, 15.794], [9.012, 7.353, 14.042], [1.019, 9.405, 22.52], [9.857, 4.989, 14.932], [0.264, 3.893, 17.307], [5.17, 3.256, 18.142], [4.729, 5.836, 17.946], [6.262, 5.907, 22.523], [0.194, 10.104, 18.529], [2.673, 2.292, 18.786], [1.334, 7.654, 20.703], [9.077, 9.41, 22.47], [9.073, 5.914, 22.478], [8.194, 3.919, 16.784], [2.45, 5.95, 18.874], [5.114, 0.657, 22.091], [3.864, 4.164, 20.51], [7.706, 5.91, 21.001], [2.654, 9.347, 18.77], [3.687, 7.611, 18.075], [3.864, 0.657, 20.505], [6.589, 4.159, 20.707], [2.954, 8.566, 14.941], [6.588, 0.658, 20.707], [10.122, 7.954, 16.735], [3.82, 5.917, 22.468], [7.622, 5.591, 18.846], [1.895, 3.912, 13.74], [5.118, 4.158, 22.095], [4.897, 1.368, 18.605], [6.588, 7.659, 20.709], [3.385, 4.265, 18.252], [1.337, 0.657, 20.703], [9.116, 0.658, 20.517], [9.076, 2.408, 22.472], [6.262, 9.409, 22.523], [1.334, 4.161, 20.697], [2.452, 9.406, 20.987], [3.821, 9.41, 22.46], [8.663, 0.62, 18.38], [10.064, 8.173, 18.704], [-0.129, 0.656, 22.098], [9.115, 4.161, 20.518], [5.113, 7.658, 22.095], [1.61, 10.023, 15.828], [-0.128, 4.157, 22.098], [-0.24, 6.143, 18.474], [-0.131, 7.656, 22.101], [8.278, 9.126, 18.794], [1.018, 5.903, 22.521], [6.518, 0.304, 17.996], [1.018, 2.41, 22.514], [4.542, 8.687, 16.508], [7.544, 9.533, 15.131], [6.442, 5.032, 17.146], [2.454, 5.908, 20.99], [7.704, 9.409, 20.999], [3.821, 2.409, 22.459], [9.216, 4.385, 18.502], [6.262, 2.408, 22.519], [5.781, 4.269, 15.404], [2.578, 6.016, 12.316], [7.706, 2.408, 20.997], [5.864, 10.216, 16.062], [2.453, 2.41, 20.985], [6.145, 1.698, 15.909], [6.746, 6.722, 16.335], [9.116, 7.655, 20.517], [8.131, 2.451, 18.983], [1.837, 0.402, 17.575], [7.972, 8.995, 12.972], [3.863, 7.657, 20.507], [8.3, 7.809, 15.952], [9.664, 1.281, 16.885], [1.775, 1.635, 12.611], [8.262, 2.584, 12.268], [9.36, 1.753, 14.226], [0.588, 0.495, 14.139], [5.081, -0.129, 14.228], [0.821, 5.965, 16.449], [3.881, 2.518, 14.801], [1.353, 2.151, 15.573]]}, "notes_on_the_results": {"known_limit": "Where our DFT code holds a lanthanide's 4f shell in the core, it uses pslibrary's PAW files with an added f projector. That projector was set by agreement with VASP, so a repeat in VASP isn't wholly independent. "}, "run_times": ["melt and quench of 2 cells with the learned potential PET-MAD, 64 runs (154 atoms): 1,740 to 5,097 s each on 4 vCPUs (AMD EPYC, Intel Xeon).", "r²SCAN relaxation in our DFT code, 128 runs (154 atoms): 79 to 1,364 s each on 16 vCPUs (AMD EPYC, Intel Xeon).", "HSE06 single point in our DFT code, 4 runs (154 atoms): 399 to 471 s each on 16 vCPUs (AMD EPYC)."]}